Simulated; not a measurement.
{"formula": "C17H21N", "space_group": "P-1", "property": "spin–orbit splittings at the band edges", "method": {"name": "r²SCAN with spin–orbit coupling", "program": "dft", "known_error": "In our tests on 11 semiconductors with no atom heavier than tellurium, r²SCAN's split-off energies were typically 5% under the measured ones (in Carrier and Wei, arXiv:cond-mat/0403409), while its gaps are usually too narrow, and its spin splittings have had only one test against measurement (Sakano et al., arXiv:1205.3005)."}, "notes": ["The bands, and so the gap, were made self-consistent with spin–orbit coupling, with no atom moved.", "The crystal has an inversion, which with time reversal keeps every level twofold, so no band's spins are split.", "Coordinates of k are in the reciprocal axes of the conventional cell.", "The remaining notes are on the crystal's structure and ground state.", "In a crystal of molecules, the gap in r²SCAN+rVV10 was typically 35 to 45% narrower than by G₀W₀ in our tests."], "values": {"r²SCAN_gap_without_the_coupling_eV": 3.84, "r²SCAN_gap_with_the_coupling_eV": 3.84, "valence_top_at": "zone-boundary point k = (0, 0, 0.5)", "conduction_bottom_at": "near k = (0.5, 0.25, 0.25)", "valence_spin_splitting_meV": 0, "valence_spin_splitting_coefficient_α_eV_Å": 0, "conduction_spin_splitting_meV": 0, "conduction_spin_splitting_coefficient_α_eV_Å": 0}, "structure": {"cell": {"a": 5.964, "b": 8.592, "c": 13.878, "alpha": 74.02, "beta": 78.48, "gamma": 69.99}, "sites": [["C", "2i", 0.0059, 0.2601, 0.1549], ["C", "2i", 0.0299, 0.2011, 0.8653], ["C", "2i", 0.0281, 0.0875, 0.1776], ["C", "2i", 0.0769, 0.2101, 0.4372], ["C", "2i", 0.0861, 0.7483, 0.2989], ["C", "2i", 0.1307, 0.1528, 0.7622], ["C", "2i", 0.137, 0.2191, 0.5372], ["C", "2i", 0.1736, 0.9662, 0.7781], ["C", "2i", 0.2006, 0.7277, 0.5533], ["C", "2i", 0.2161, 0.6231, 0.8247], ["C", "2i", 0.2254, 0.8064, 0.1191], ["C", "2i", 0.2492, 0.9536, 0.1541], ["C", "2i", 0.2783, 0.6974, 0.4465], ["C", "2i", 0.2956, 0.7752, 0.2221], ["C", "2i", 0.3938, 0.8494, 0.757], ["C", "2i", 0.395, 0.7428, 0.0331], ["C", "2i", 0.4158, 0.6769, 0.781], ["H", "2i", 0.0234, 0.3317, 0.8611], ["H", "2i", 0.099, 0.6111, 0.3169], ["H", "2i", 0.1357, 0.1169, 0.9262], ["H", "2i", 0.1611, 0.3032, 0.1209], ["H", "2i", 0.1567, 0.2886, 0.3732], ["H", "2i", 0.1438, 0.08, 0.4265], ["H", "2i", 0.1609, 0.3441, 0.5309], ["H", "2i", 0.2341, 0.4888, 0.8439], ["H", "2i", 0.2686, 0.8235, 0.5646], ["H", "2i", 0.2694, 0.6118, 0.6096], ["H", "2i", 0.292, 0.1883, 0.7272], ["H", "2i", 0.3005, 0.1204, 0.5621], ["H", "2i", 0.3169, 0.5614, 0.4477], ["H", "2i", 0.3282, 0.8133, 0.9608], ["H", "2i", 0.4075, 0.9926, 0.1201], ["H", "2i", 0.4392, 0.7331, 0.4098], ["H", "2i", 0.4173, 0.6087, 0.0397], ["H", "2i", 0.4121, 0.4156, 0.2342], ["H", "2i", 0.4278, 0.2448, 0.9685], ["H", "2i", 0.4776, 0.7045, 0.2387], ["H", "2i", 0.4514, 0.1068, 0.2766], ["N", "2i", 0.0724, 0.8005, 0.391]], "relaxed_in": "r²SCAN+rVV10", "starting_structure": "a measured one from the Crystallography Open Database"}, "ground_state": {"method": "r²SCAN+rVV10", "program": "dft", "energy_above_hull_meV_per_atom": 132, "magnetic_order": "none"}, "notes_on_the_results": {"notes": ["Without the coupling, neither edge is a threefold level that lies clear of the other bands, so no split-off energy is given."]}, "run_times": {"this_property": ["r²SCAN single point, 2 runs (78 atoms): 9 s (18 k-points) and 29 s (72 k-points) on 16 vCPUs (Intel Xeon).", "r²SCAN single point with band energies, 2 runs (78 atoms, 18 k-points): 53 s (bands at 93 k-points) and 54 s (bands at 89 k-points) on 16 vCPUs.", "r²SCAN+SOC single point with band energies (78 atoms, 18 k-points, with a search for the band edges over many further k-points): 50 s on 16 vCPUs (Intel Xeon).", "Together these used 52 vCPU-minutes."]}}